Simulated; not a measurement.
{"formula": "Sr3Pt3Cu", "space_group": "C2/m", "property": "relaxed structure and formation energy", "method": {"name": "r²SCAN", "program": "our DFT code", "known_error": "On alloys and other crystals with few anions or none in our tests, it missed measured formation enthalpies by 0.05 eV per atom and volumes by 1.5% on average. Its competing phases and elements may have used any of our builds. Put on one zero, their energies agreed within 0.13 meV per atom in nine of ten, but about one magnetic run in fifty ended in another state."}, "notes": ["A learned potential took the relaxation's first steps, and DFT finished it. No distortion of lower symmetry was looked for, except any that an order of spins or orbitals brings, so the crystal may be unstable against one.", "The values with spin–orbit coupling rest on a further run, with no atom moved. All the others leave it out. In our tests on six compounds, our DFT code and VASP differed by 0.01 eV per atom on average in the coupling's effect on the formation energy.", "The hull is built from a list of measured and predicted phases of these elements, in the same method. Most of those were relaxed by a learned potential and then loosely by DFT, which in a few left the potential's cell as it was.", "In our tests the cohesive energies of 22 transition metals missed by 0.4 eV per atom on average, and a compound carries its elements' errors in proportion.", "The states at the Fermi level are averaged over about 0.1 eV.", "A label such as Sr1 counts that element's sites, in the structure's order.", "The formation energy is relative to fcc Sr (ferromagnetic in r²SCAN, unlike the real metal; the moments lower that metal by about 8 meV per Sr atom), fcc Pt and fcc Cu.", "Our list of phases has no other structure of this formula, so none was compared."], "structure": {"cell": {"a": 11.149, "b": 4.294, "c": 15.279, "beta": 108.34}, "sites": [["Sr", "4i", 0.0437, 0, 0.2755], ["Sr", "4i", 0.1729, 0, 0.5769], ["Sr", "4i", 0.3191, 0, 0.8971], ["Pt", "4i", 0.0539, 0, 0.9373], ["Pt", "4i", 0.3296, 0, 0.2661], ["Pt", "4i", 0.4627, 0, 0.5773], ["Cu", "4i", 0.3965, 0, 0.123]], "relaxed_in": "r²SCAN", "before_relaxation": {"source": "a calculated one from the Alexandria database", "space_group": "C2/m", "cell": {"a": 11.239, "b": 4.327, "c": 15.441, "beta": 108.48}, "sites": [["Sr", "4i", 0.0425, 0, 0.2753], ["Sr", "4i", 0.1734, 0, 0.5767], ["Sr", "4i", 0.3206, 0, 0.8969], ["Pt", "4i", 0.0547, 0, 0.9377], ["Pt", "4i", 0.3281, 0, 0.2667], ["Pt", "4i", 0.463, 0, 0.5773], ["Cu", "4i", 0.3942, 0, 0.123]]}}, "values": {"formation_energy_eV_per_atom": -0.729, "energy_above_hull_meV_per_atom": 45, "cohesive_energy_eV_per_atom": 4.49, "band_gap_eV": 0.0, "states_at_fermi_level_per_eV_per_atom": 0.27, "unenhanced_sommerfeld_coefficient_mJ_per_K2_per_mol_of_atoms": 0.63, "density_g_per_cm3": 8.72, "volume_Å3_per_atom": 24.8, "magnetic_order": "none", "formation_energy_with_spin_orbit_eV_per_atom": -0.682, "band_gap_with_spin_orbit_eV": 0.0, "states_at_fermi_level_with_spin_orbit_per_eV_per_atom": 0.28, "dimensions_of_bonding": 3, "is_polar": false, "nearest_neighbours_Å": {"Pt–Cu": 2.47, "Pt–Pt": 2.56, "Sr–Pt": 3.09, "Sr–Cu": 3.17}, "neighbours": {"Sr1": "6 Pt at 3.09 to 3.23 Å, 2 Cu at 3.21 Å and 3 Sr (1 at 3.79 and 2 at 3.90 Å)", "Sr2": "7 Pt (2 at 3.18, 2 at 3.19 and 3 at 3.23 Å) and 6 Sr at 3.79 to 3.95 Å", "Sr3": "4 Cu (2 at 3.17 and 2 at 3.28 Å) and 7 Pt at 3.20 to 3.31 Å", "Pt1": "2 Cu at 2.47 Å, 1 Pt at 2.56 Å and 6 Sr at 3.09 to 3.29 Å", "Pt2": "1 Cu at 2.52 Å, 1 Pt at 2.76 Å (Cu–Pt–Pt 111°) and 7 Sr (2 at 3.18, 3 at 3.23 and 2 at 3.31 Å)", "Pt3": "2 Pt at 2.74 and 2.76 Å (110° apart) and 7 Sr at 3.13 to 3.23 Å", "Cu": "3 Pt (2 at 2.47 and 1 at 2.52 Å) and 6 Sr (2 at 3.17, 2 at 3.21 and 2 at 3.28 Å)"}, "lowest_mixture_of_other_formulas": [{"formula": "Sr2Pt2Cu", "space_group": "Immm", "share_of_atoms": 0.714, "formation_energy_eV_per_atom": -0.723, "structure_is_from": "Alexandria"}, {"formula": "SrPt", "space_group": "P6_3/mmc", "share_of_atoms": 0.286, "formation_energy_eV_per_atom": -0.902, "structure_is_by_analogy": true}], "energy_above_that_mixture_meV_per_atom": 45}, "notes_on_the_results": {"notes": ["No lower state came from starting with parallel spins.", "Its electrons could fill whole bands, but these overlap the next by at least 0.76 eV."]}, "run_times": {"relaxation_and_ground_state": ["The learned potential PET-MAD, first guess at the structure, which DFT may not use (14 atoms): 20 s on 4 vCPUs (Intel Xeon).", "Our DFT code, r²SCAN single point (14 atoms, 36 k-points, spin-polarised): 48 s on 4 vCPUs (Intel Xeon).", "Our DFT code, r²SCAN single point, 4 runs (14 atoms): from 8 s (120 k-points, light settings) to 15 s (288 k-points) on 16 vCPUs, summing to 48 s.", "Our DFT code, r²SCAN relaxation (14 atoms, 120 k-points, 5 steps): 14 s on 16 vCPUs (AMD EPYC).", "Our DFT code, r²SCAN single point with band energies (14 atoms, 144 k-points, bands at 215 k-points): 30 s on 16 vCPUs (AMD EPYC).", "Our DFT code, r²SCAN single point with density of states (14 atoms, 98 k-points, 784-point k-mesh for the density of states): 16 s on 16 vCPUs (AMD EPYC).", "Our DFT code, r²SCAN+SOC single point with density of states (14 atoms, 98 k-points, 784-point k-mesh for the density of states): 1.7 min on 16 vCPUs (Intel Xeon).", "Together these used 60 vCPU-minutes."]}}